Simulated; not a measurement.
{"formula": "ThPd2Ge2", "space_group": "I4/mmm", "property": "phonon-limited electrical resistivity", "method": {"name": "Harmonic phonons and their coupling to the electrons by linear response in PBEsol, with spin–orbit coupling, and then the Boltzmann equation, whose result our own script scales to the converged plasma energy", "program": "dft", "known_error": "In our tests on 16 heavy metals it gave 0.6 to 1.3 times the measured resistivities, and typically 0.85 times."}, "notes": ["The mesh of phonons stands for a supercell 12 Å wide. The electrons' smearing of 0.4 eV, with which the phonons were calculated, can hide a weak charge-density wave. For the sums over the Fermi surface, the phonons and their coupling were interpolated onto a much denser mesh.", "The resistivity that is given without an axis is the inverse of the conductivity's mean over directions, the mean free path is a mean too, and the plasma energy a root mean square.", "Spin fluctuations are left out, and if they are strong here they would add to the resistivity.", "In our tests on 19 superconductors, which were without spin–orbit coupling, λ in PBEsol missed the value inferred from experiment by a factor of 1.4 on average.", "It's in PBEsol since we don't run r²SCAN's linear response with spin–orbit coupling."], "caution": "Some of these results are doubtful; see the notes after them.", "structure": {"cell": {"a": 4.317, "c": 10.161}, "sites": [["Th", "2a", 0, 0, 0], ["Pd", "4d", 0, 0.5, 0.25], ["Ge", "4e", 0, 0, 0.3789]], "relaxed_in": "r²SCAN", "starting_structure": "a calculated one from the Materials Project"}, "values": {"resistivity_300K_microohm_cm": 23, "resistivity_by_axis_300K_microohm_cm": {"a": 33, "c": 14}, "resistivity_rise_300K_percent_per_K": 0.35, "resistivity_77K_microohm_cm": 4.7, "resistivity_of_8nm_wire_along_best_of_three_axes_300K_microohm_cm": 23, "current_weighted_mean_free_path_300K_nm": 6.3, "drude_lifetime_300K_fs": 9.0, "electronic_thermal_conductivity_by_wiedemann_franz_300K_W_per_m_K": 32, "plasma_energy_eV": 4.9, "plasma_energy_by_axis_eV": {"a": 4.2, "c": 6.0}, "root_mean_square_fermi_speed_1e6_m_per_s": 0.62, "states_of_both_spins_at_fermi_level_per_eV_per_atom": 0.45, "electron_phonon_coupling_lambda": 0.49, "transport_electron_phonon_coupling": 0.49, "phonon_energy_below_which_half_of_the_transport_coupling_lies_meV": 8.9, "phonon_energy_below_which_half_of_the_resistivity_at_77K_lies_meV": 8.1}, "ground_state": {"method": "r²SCAN", "program": "dft", "energy_above_hull_meV_per_atom": 0, "magnetic_order": "none"}, "notes_on_the_results": {"notes": ["The values aren't for the structure given, but for the one to which it relaxes again in PBEsol without spin–orbit coupling, where its volume is 2.4% smaller.", "In μΩ cm, the resistivity is 1207 times the transport coupling, λ_tr, over the square of the plasma energy in eV, times 0.98 for how fully 300 K excites the phonons, and times 0.94 for the rest: the current favours the states that scatter least, and the bands change within kT of the Fermi level. The rise with temperature and the value at 77 K are by Ziman's formula, which at 77 K lay 10 to 80% above the full Boltzmann equation in our tests.", "The wire is a square one along c, the best of three directions at right angles, whose walls scatter every electron diffusely. Wires in other directions may differ: in our two tests on cubic metals, they gave up to 7% more in NiAl, and about twice as much in ReO₃.", "The mean free path isn't scaled to the converged plasma energy, and its convergence with the mesh for the Fermi surface wasn't checked. With an eighth of the points on the mesh for the Fermi surface, the resistivity comes out within 1%, and the wire's differs by under 1%. The full mesh's density of states is within 3% of the converged one. The phonons' own mesh wasn't refined. At q = (0.5, 0, 0.5) in the reciprocal axes of the cell that is given, where a distortion would double the primitive cell, the phonons are merely interpolated, so an instability there could be missed.", "The remaining notes are on the crystal's structure and ground state.", "Learned potentials relaxed some other structures of this formula and put them higher, and DFT didn't calculate them, so one may still be lower."]}, "run_times": {"this_property": ["PBEsol single point, 2 runs (5 atoms): 7 s (128 k-points) and 11 s (972 k-points) on 4 vCPUs (Intel Xeon).", "PBEsol relaxation (5 atoms, 400 k-points, 5 steps): 16 s on 4 vCPUs (Intel Xeon).", "PBEsol+SOC DFPT electron–phonon coupling with its ground state, Boltzmann resistivity and Eliashberg equations (5 atoms, 432 k-points, 16-point q-mesh, 8,192-point fine k- and q-mesh): 2.5 h on 60 vCPUs (Intel Xeon).", "Together these used 148 vCPU-hours."]}}